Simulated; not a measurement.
{"formula": "YCuO2", "space_group": "R-3m", "property": "point defect", "of": {"defect": "Y vacancy"}, "method": {"name": "HSE06 supercell at one k-point, with the atoms held where r²SCAN left them after a search in PBEsol, and corrected for its size", "program": "VASP 6.6.1, with our DFT code for the band gap and the permittivities, and pydefect 0.10.1 for the correction", "known_error": "This sort of defect wasn't checked systematically, but donors' levels deeper than 0.1 eV were 0.3 eV from measured ones on average, and anion vacancies' 0.5 eV; it binds localised holes less deeply than our study in r²SCAN, by up to 2 eV in the widest gaps."}, "notes": ["Charges from +1 to −3 were calculated, in a supercell of 64 atoms whose images lie 9.9 Å apart. There, at one mean-value k-point, away from Γ, VASP relaxed 16 defect structures with PBEsol, and then, with r²SCAN, the best at each charge that the defect held. A relaxation stops, often at its first step in the second functional, once it is predicted to gain under 4 meV more in the first or 8 meV in the second, and that gain is counted. One that runs out of steps may have up to 50 meV left. The size correction (after Kumagai and Oba) uses a static permittivity of 7.7 to 11.7 by axis.", "At a charge of −1 or above, the vacancy's holes can bond the anions around it in many ways. So further starting structures brought those anions together, or moved one towards the empty site. The most promising new structures, if any, were also relaxed in r²SCAN, and count where it finds them clearly lower. A still lower one isn't ruled out.", "The remaining notes are on the crystal's structure and ground state.", "r²SCAN binds monovalent Cu in oxides too weakly against divalent Cu and the metal, by about 0.1 eV for each Cu atom in our test against measurement. So it makes Cu₂O unstable against CuO and Cu, though the real one is stable.", "r²SCAN puts Cu's and Ag's filled d levels too high, so such a compound's gap is typically 0.8 to 1.5 eV too narrow, and can close."], "caution": "Some of these results are doubtful; see the notes after them.", "values": {"host_band_gap_eV": 3.92, "stable_charges": null, "transition_levels": [{"charges": "0/-1", "above_valence_band_eV": null, "below_conduction_band_eV": null}, {"charges": "-1/-2", "above_valence_band_eV": null, "below_conduction_band_eV": null}, {"charges": "-2/-3", "above_valence_band_eV": 0.9, "below_conduction_band_eV": 3.01}]}, "structure": {"cell": {"a": 3.533, "c": 17}, "sites": [["Y", "3a", 0, 0, 0], ["Cu", "3b", 0, 0, 0.5], ["O", "6c", 0, 0, 0.3936]], "relaxed_in": "r²SCAN", "starting_structure": "a calculated one from the Materials Project"}, "ground_state": {"method": "r²SCAN", "program": "our DFT code", "energy_above_hull_meV_per_atom": 21, "magnetic_order": "none"}, "notes_on_the_results": {"notes": ["VASP then ran HSE06 on two of the defect's structures and on the perfect cell, with the atoms held. Those are the states that were stable in r²SCAN or might become so, and the hybrid hasn't tested any other charge. The valence-band top is the perfect cell's highest level, moved by r²SCAN's step from its k-point to the true top, and the gap of 3.9 eV is HSE06's by our DFT code.", "As the Fermi level rises through the gap, the defect's charge seems to go from 0 to −1, then −2, then −3. (0/−1) isn't settled: at a charge of 0, a further hole may well be held like the one before it, but this method can't show by how much. (−1/−2) isn't settled: at a charge of −1, a further hole may well be held like the one before it, but this method can't show by how much. (−2/−3) lies 0.90 eV above the valence-band top and 3.01 eV below the conduction-band bottom. It isn't known whether the defect can turn positive.", "Counting from the valence-band top, the study from r²SCAN's energies, in the same gap, has (0/−1) not settled; (−1/−2) not settled; (−2/−3) at 1.49 eV. That study's energy at a charge of −2 isn't plain r²SCAN's, whose self-interaction tends to spread a carrier. The trapped hole's energy is taken from its orbital, as calculated in the same structure without that carrier. Not all of that study's levels are settled.", "At a charge of −3, its 6 nearest O (at first 2.28 Å away) move about 0.35 Å outwards. At a charge of −2, with one unpaired electron and 83% of the atoms' spin on one Cu and one O, its 6 nearest O (at first 2.28 Å away) move about 0.35 Å outwards.", "With self-interaction taken out, the study in r²SCAN traps a hole 1.49 eV from the valence-band top, at a charge of −2. Methods can differ by half an eV or more on such a carrier, even on one structure.", "The study in r²SCAN has these doubts, which the hybrid hasn't tested. With the Fermi level at the valence-band top, Cu on Y's site and a distant vacancy of Cu together cost 1.6 eV less, so there this vacancy may turn into such a pair.", "HSE06 often makes so wide a gap too narrow, by a few tenths of an eV or, in the widest, by over 2 eV, so levels may lie further from one edge or both than is given, and one just inside the true gap may be missed.", "Another form of this crystal is 1 meV per atom lower, so this one may be unstable to a distortion that this supercell can't hold."]}, "run_times": {"this_property": ["Our DFT code, r²SCAN single point (4 atoms, 196 k-points): 4 s on 4 vCPUs (AMD EPYC).", "Our DFT code, HSE06 single point with band energies, 2 runs (4 atoms, 196 k-points): 15 s (bands at 1 k-point) and 17 s (bands at 3 k-points) on 16 vCPUs (AMD EPYC).", "Our DFT code, r²SCAN single point with band energies (4 atoms, 320 k-points, bands at 4 k-points): 4 s on 4 vCPUs (AMD EPYC).", "Our DFT code, r²SCAN DFPT Γ-point phonons, permittivity and Born charges with their ground state (4 atoms, 256 k-points, further k-points of its own for the field's response): 19 s on 4 vCPUs (AMD EPYC).", "pydefect, finite-size charge corrections, 23 runs: 2 to 5 s each on 4 vCPUs (AMD EPYC), summing to 68 s.", "Its runs, timed or not, include those on the perfect crystal, and the semilocal search for the defect's structures."]}}